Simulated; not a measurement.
{"formula": "Mn4Al13Si4", "space_group": "F-43m", "property": "surface energy and work function", "of": {"face": "(1 1 0)", "terminations": ["MnAl4, with Si at 0.38 Å beneath it as cut", "Mn2Al5Si2, with MnAl4 at 1.45 Å beneath it as cut"]}, "method": {"name": "r²SCAN on a slab", "program": "dft", "known_error": "In our r²SCAN tests on four faces of Fe and Ni, work functions were 0.25 to 1.0 eV too low, and Fe's mean surface energy matched measurement; other magnets' are untested."}, "notes": ["The slab was started in the crystal's magnetic order, and no other was tried at the face.", "The surface stress is rough: in our test on one face of a metal, it went from 0.8 to 1.9 N/m with the mesh and the thickness.", "The moments are sizes, for each element's outermost atoms, however deep those lie. Each is within a sphere whose radius is about 0.4 of its atom's shortest bond, so a change in that bond at the face changes the value by that alone.", "The cut breaks 22.0 Al–Al (2.82 to 2.96 Å), 8.6 Al–Si (2.40 to 2.75 Å), 7.3 Mn–Al (2.43 to 2.74 Å), 4.9 Mn–Si (2.34 Å) and 3.7 Mn–Mn (2.83 Å) bonds per nm², besides 2.4 Al–Al (2.98 Å) contacts, for the two new faces together.", "The slab's two sides differ, so its energy and stress are their means, and any pair of numbers is in the order of the terminations.", "The slab is bare and stoichiometric. A learned potential (PET-OMat) chose its cut and starting positions, from which r²SCAN relaxed it, with its middle held. A reconstruction may have been missed, and no other thickness was tried.", "The remaining notes are on the crystal's structure and ground state.", "r²SCAN can give a metal moments that are too large, or that the real one lacks, and can choose the wrong order."], "caution": "Some of these results are doubtful; see the notes after them.", "structure": {"cell": {"a": 10.761}, "sites": [["Mn", "16e", 0.343, 0.343, 0.343], ["Al", "4a", 0, 0, 0], ["Al", "24f", 0.3058, 0, 0], ["Al", "24g", 0.5605, 0.25, 0.25], ["Si", "16e", 0.1289, 0.1289, 0.1289]], "relaxed_in": "r²SCAN", "starting_structure": "a guess, made by putting other elements into another crystal's structure, and relaxing or resizing it with learned potentials", "slab": {"atoms": 63, "thickness_A": 11.4, "surface_cell": {"a": 7.6, "b": 10.76, "gamma": 90.0}}}, "values": {"mean_surface_energy_J_per_m2": 1.39, "work_function_eV": [4.2, 4.36], "mean_tensile_surface_stress_averaged_over_directions_N_per_m": 1.1, "outer_atoms_move_out_from_slab_middle_A": [{"Mn": 0.04, "Al": -0.11}, {"Al": {"least": -0.13, "greatest": 0.24}, "Mn": 0.09, "Si": 0.13}], "moment_within_spheres_of_topmost_atoms_μB": [{"Mn": 3.07}, {"Mn": 3.17}], "their_moment_within_spheres_in_the_crystal_μB": [{"Mn": 1.21}, {"Mn": 1.21}]}, "ground_state": {"method": "r²SCAN", "program": "dft", "energy_above_hull_meV_per_atom": 48, "magnetic_order": "ferrimagnetic", "kind_of_order_is_decided_in_this_method": false}, "notes_on_the_results": {"notes": ["Another cut of this face, which the learned potential puts about as low or lower, wasn't calculated to the end or failed a check.", "The remaining notes are on the crystal's structure and ground state.", "The magnetic order is undecided, since the lowest states are too close to rank with confidence.", "In its magnetic order, a distortion strains the crystal by up to 0.3% and shifts atoms by up to 0.03 Å, which is averaged out in the structure that is given."]}, "run_times": {"this_property": ["The learned potential PET-OMat, first guess at the structure, which DFT may not use (21 atoms): 9 s on 4 vCPUs (Intel Xeon).", "The learned potential PET-OMat, screening and relaxations of candidate slabs, 4 runs: from 48 s (at most 96 atoms, 1 face) to 3.0 min (at most 96 atoms, 4 faces) on 16 vCPUs (AMD EPYC), summing to 7.8 min.", "r²SCAN relaxation in a fixed cell, 6 runs (spin-polarised, cell with vacuum): from 87 s (42 atoms, 25 k-points, 5 steps) to 7.5 min (84 atoms, 15 k-points, 6 steps) on 16 vCPUs (AMD EPYC), summing to 26 min.", "r²SCAN single point, 11 runs (spin-polarised): from 2.1 min (42 atoms, 64 k-points, cell with vacuum) to 10 min (84 atoms, 40 k-points, cell with vacuum) on 16 vCPUs (AMD EPYC), summing to 52 min.", "Together these used 23 vCPU-hours.", "These runs were for 6 cuts of its faces together."]}}